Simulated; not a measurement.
{"material": "amorphous SiO₂/largely crystalline HfO₂ with an oxide layer of 50% La and 50% Mg", "family": "dipole layers between amorphous silica and largely crystalline hafnia", "design": {"dopant": "La", "codopant": "Mg", "share": 50}, "added_cations_1e14_per_cm2": {"La": 3.63, "Mg": 3.63}, "method": "Learned potentials made this structure. NEP89 quenched the two films, and PET-MAD relaxed them, and then, with every mass set to 25 u, melted the middle of the stack at 5000 K, held it at 3200 K for 4.5 ps, cooled it to 1400 K in 9 ps and then to 100 K, and relaxed it. r²SCAN at 500 eV (PAW, Γ point, dipole correction) then relaxed it for up to 12 steps, towards 0.12 eV/Å. Atoms tagged 0 stayed where the potentials put them, and those tagged 2 moved as one body. The undoped stacks' and crystalline oxides' values were calculated beforehand in the DFT code, with the same PAW files. A threshold shift is the vacuum step of a blank, which is the same stack with a layer of HfO₂, less this stack's.", "check_against_measurements": "This method missed its check: for six elements, differences between mean shifts were 0.32 V off, where 0.25 was allowed and predicting no change gives 0.44. That supports a large change's direction, and not its size. The other quantities are unchecked.", "limits": "There is no silicon channel, gate metal or fixed charge, and the layer was put at the interface by hand. The potentials have no explicit long-range electrostatics. PET-MAD's energies favour large dipoles more than r²SCAN's do, so it probably exaggerates differences between layers. The slab's free faces can set its gap. The melt's height is fixed by an assumed volume for each oxide, which the added thickness mostly repeats.", "note": "This is one small glass. Its step scatters from glass to glass by 0.6 to 1.2 V, depending on the layer, so only the mean of many is a prediction. A state's shares are as the DFT code divides it among the atoms, and another division would give other shares.", "zero_of_the_shifts": "The blank only adds HfO₂ to HfO₂, which should shift nothing, yet its vacuum step lies 0.26 ± 0.05 V from that of the stack with no layer, for an unknown cause. So the zero of these shifts is unsure by about that much, and those from the blank were mostly more negative than the measured ones.", "threshold_shift_of_all_cells_V": {"mean": -0.512, "standard_error": 0.077, "cells": 128, "mean_from_the_stack_with_no_layer": -0.247}, "r2SCAN": {"vacuum_step_hafnia_less_silica_eV": -0.455, "slab_gap_eV": 4.188, "highest_filled_state_shares": {"O": 0.94, "Si": 0.01, "Hf": 0.01, "Mg": 0.02, "La": 0.02}, "lowest_empty_state_shares": {"O": 0.58, "Si": 0.35, "Hf": 0.05, "Mg": 0.01, "La": 0.01}, "threshold_shift_V": -0.811, "largest_force_left_eV_per_angstrom": 0.083, "dopants": {"La": {"effective_coordination_number": 5.11, "oxygen_bond_angstrom": 2.432, "share_of_its_oxygens_on_Si": 0.58, "share_of_its_oxygens_on_Hf": 0.42}, "Mg": {"effective_coordination_number": 4.32, "oxygen_bond_angstrom": 2.021, "share_of_its_oxygens_on_Si": 0.69, "share_of_its_oxygens_on_Hf": 0.38}}, "Si_O_Si_bridges": 42, "oxygens_on_one_Si": 13, "O_O_bonds": 0}, "structure_from_the_learned_potentials": {"cell_angstrom": [10.5, 10.5, 29.0], "elements": "O O Si O O O O O O Si Si O Si Si Si O O O Si O O O Si O O O Si Si O O Si O O O Si O Si O O Si O O O O O Si O Si O Si Si O O Si Si Si O O O O O Si O O O O Si Si O O O O Hf O O Hf Hf O O Hf O O O Hf O O O O O O O O O Hf O O O Hf Hf O O Hf O Hf O O Hf O Hf O Hf O O O Hf O Hf Hf O O O O O Hf Hf O Hf Hf Hf Hf O O O O O O Hf O O O O Hf O O O O Mg O O O La La O O Mg O Mg O La La Mg O", "tags": "011110111000001011111011111000010110111000100010011000110110111011010101211221211111222112112222112221111222212121111222221121121111112211222222111111111111111111", "positions_angstrom": [[4.499, 5.243, 8.206], [1.578, 2.446, 10.116], [3.385, 5.81, 12.14], [7.85, 9.71, 13.221], [3.921, 7.428, 12.005], [5.368, 9.921, 8.036], [5.84, 4.828, 10.475], [8.723, 0.893, 15.115], [9.963, 5.886, 10.83], [0.792, 3.009, 8.857], [7.914, 2.068, 6.582], [8.447, 5.785, 8.716], [2.76, 0.124, 5.842], [0.438, 2.083, 6.072], [8.998, 4.845, 9.986], [2.792, 8.955, 5.429], [9.892, 6.656, 13.31], [8.357, 7.865, 11.396], [9.795, 7.226, 11.819], [8.051, 4.067, 11.041], [1.661, 0.197, 11.541], [0.823, 3.657, 5.687], [4.664, 8.263, 10.798], [5.908, 1.167, 10.068], [1.706, 2.48, 12.873], [10.404, 10.257, 13.499], [6.727, 5.774, 14.648], [3.788, 9.513, 8.23], [1.086, 4.467, 8.138], [6.609, 2.054, 5.577], [2.963, 7.455, 6.26], [5.205, 7.197, 9.719], [4.731, 3.863, 5.952], [4.606, 4.791, 12.692], [4.689, 5.66, 9.721], [4.02, 1.155, 5.424], [2.613, 9.427, 15.038], [0.41, 8.392, 11.591], [5.979, 8.934, 11.528], [8.201, 5.135, 7.259], [9.337, 1.757, 5.829], [6.716, 5.608, 6.69], [6.176, 7.26, 14.248], [8.079, 3.522, 7.287], [2.84, 0.066, 7.461], [6.01, 0.874, 8.452], [3.296, 5.459, 10.522], [5.057, 2.26, 6.11], [9.622, 5.495, 6.489], [8.92, 0.485, 13.572], [5.19, 1.42, 11.567], [3.342, 8.028, 7.737], [1.396, 0.926, 5.382], [5.08, 5.308, 6.677], [2.119, 1.75, 11.498], [6.141, 4.368, 12.016], [7.493, 1.018, 7.773], [3.709, 1.956, 11.264], [1.694, 8.738, 16.163], [1.676, 6.366, 6.276], [2.056, 5.522, 12.937], [7.606, 9.291, 11.585], [9.832, 3.459, 9.532], [4.261, 6.503, 5.879], [3.773, 9.347, 9.908], [6.126, 2.696, 12.076], [0.707, 5.04, 6.626], [1.03, 9.567, 12.522], [0.707, 1.94, 7.654], [9.03, 1.833, 12.705], [5.08, 1.998, 7.723], [5.096, 0.484, 12.865], [9.07, 4.756, 22.079], [7.432, 10.28, 17.932], [9.051, 2.279, 19.77], [3.819, 2.169, 23.185], [7.319, 2.17, 23.187], [2.573, 0.56, 15.028], [5.568, 6.118, 23.56], [2.065, 8.828, 18.236], [5.442, 2.231, 19.022], [6.41, 9.609, 15.641], [9.106, 4.995, 19.944], [9.126, 9.024, 18.13], [0.315, 8.892, 21.803], [9.071, 3.313, 23.609], [3.818, 8.891, 21.8], [2.281, 2.156, 19.25], [7.616, 2.411, 17.622], [3.823, 6.17, 21.601], [7.401, 4.877, 17.999], [2.063, 10.208, 19.918], [7.313, 8.89, 21.802], [9.063, 10.004, 22.086], [7.317, 6.171, 21.601], [9.064, 0.87, 23.559], [0.275, 5.003, 17.884], [0.298, 6.36, 19.496], [5.566, 10.008, 22.089], [7.323, 3.641, 21.793], [2.068, 3.311, 23.602], [0.329, 1.077, 19.47], [5.628, 10.332, 20.02], [5.793, 3.659, 17.343], [2.439, 3.066, 16.186], [0.319, 6.172, 21.6], [5.571, 4.758, 22.078], [5.567, 0.873, 23.566], [0.315, 7.415, 23.189], [8.974, 7.504, 19.506], [3.817, 7.416, 23.189], [2.069, 7.44, 19.765], [9.063, 8.559, 23.614], [5.536, 5.416, 19.968], [9.079, 3.67, 18.346], [6.501, 7.672, 18.201], [7.298, 6.312, 19.41], [0.317, 2.168, 23.183], [2.066, 6.116, 23.556], [3.821, 3.64, 21.791], [2.067, 0.869, 23.556], [0.315, 0.921, 21.6], [10.414, 3.956, 15.029], [7.28, 1.09, 19.425], [7.313, 7.415, 23.19], [0.199, 2.447, 17.823], [1.994, 3.695, 18.001], [2.066, 10.003, 22.084], [5.254, 8.86, 17.113], [3.703, 6.113, 19.394], [2.109, 8.948, 13.547], [9.104, 10.284, 19.943], [2.024, 4.929, 19.849], [3.854, 10.144, 17.899], [3.824, 0.921, 21.602], [2.066, 8.559, 23.612], [3.959, 0.912, 19.485], [0.312, 10.246, 17.974], [7.314, 0.921, 21.603], [0.319, 3.641, 21.789], [5.564, 8.562, 23.618], [2.07, 4.755, 22.078], [9.067, 6.118, 23.558], [5.569, 3.315, 23.604], [5.481, 2.132, 16.08], [0.376, 7.651, 17.962], [7.119, 0.894, 16.238], [5.813, 4.815, 15.63], [3.766, 7.53, 17.914], [7.06, 4.945, 13.232], [10.382, 6.553, 15.698], [10.471, 4.205, 12.892], [8.116, 0.032, 10.772], [8.135, 6.15, 15.375], [7.727, 8.24, 15.003], [3.912, 4.54, 18.012], [8.042, 2.004, 11.059], [9.124, 8.475, 16.252], [0.515, 1.733, 15.53], [3.939, 2.511, 14.472], [5.431, 9.163, 13.853], [4.098, 8.852, 15.294]]}, "structure_after_r2SCAN": {"cell_angstrom": [10.5, 10.5, 29.0], "elements": "O O Si O O O O O O Si Si O Si Si Si O O O Si O O O Si O O O Si Si O O Si O O O Si O Si O O Si O O O O O Si O Si O Si Si O O Si Si Si O O O O O Si O O O O Si Si O O O O Hf O O Hf Hf O O Hf O O O Hf O O O O O O O O O Hf O O O Hf Hf O O Hf O Hf O O Hf O Hf O Hf O O O Hf O Hf Hf O O O O O Hf Hf O Hf Hf Hf Hf O O O O O O Hf O O O O Hf O O O O Mg O O O La La O O Mg O Mg O La La Mg O", "tags": "011110111000001011111011111000010110111000100010011000110110111011010101211221211111222112112222112221111222212121111222221121121111112211222222111111111111111111", "positions_angstrom": [[4.499, 5.243, 8.206], [1.728, 2.61, 10.049], [3.672, 5.958, 12.186], [8.101, 9.961, 12.902], [4.219, 7.556, 11.985], [5.368, 9.921, 8.036], [6.003, 4.917, 10.343], [9.028, 1.157, 14.776], [10.156, 5.988, 10.656], [0.792, 3.009, 8.857], [7.914, 2.068, 6.582], [8.447, 5.785, 8.716], [2.76, 0.124, 5.842], [0.438, 2.083, 6.072], [9.116, 4.938, 9.948], [2.792, 8.955, 5.429], [10.228, 6.928, 13.055], [8.634, 8.064, 11.135], [10.068, 7.415, 11.547], [8.155, 4.224, 11.021], [1.915, 0.404, 11.355], [0.823, 3.657, 5.687], [4.851, 8.355, 10.706], [5.929, 1.265, 10.023], [1.727, 2.687, 12.787], [10.639, 10.338, 13.214], [7.098, 6.163, 14.396], [3.788, 9.513, 8.23], [1.086, 4.467, 8.138], [6.609, 2.054, 5.577], [2.963, 7.455, 6.26], [5.311, 7.274, 9.602], [4.731, 3.863, 5.952], [4.958, 4.971, 12.623], [4.792, 5.737, 9.686], [4.02, 1.155, 5.424], [2.945, 9.736, 14.696], [0.715, 8.548, 11.253], [6.21, 9.084, 11.281], [8.201, 5.135, 7.259], [9.337, 1.757, 5.829], [6.716, 5.608, 6.69], [6.548, 7.611, 13.913], [8.079, 3.522, 7.287], [2.84, 0.066, 7.461], [6.01, 0.874, 8.452], [3.454, 5.588, 10.581], [5.057, 2.26, 6.11], [9.622, 5.495, 6.489], [9.22, 0.681, 13.259], [5.341, 1.641, 11.513], [3.342, 8.028, 7.737], [1.396, 0.926, 5.382], [5.08, 5.308, 6.677], [2.262, 1.977, 11.454], [6.499, 4.528, 11.868], [7.493, 1.018, 7.773], [3.861, 2.292, 11.369], [1.982, 9.162, 15.853], [1.676, 6.366, 6.276], [2.417, 5.635, 13.091], [7.828, 9.469, 11.3], [9.828, 3.442, 9.538], [4.261, 6.503, 5.879], [3.812, 9.368, 9.896], [6.348, 2.856, 12.006], [0.707, 5.04, 6.626], [1.296, 9.707, 12.245], [0.707, 1.94, 7.654], [9.342, 1.978, 12.335], [5.08, 1.998, 7.723], [5.276, 0.627, 12.718], [9.393, 5.269, 21.688], [7.729, 10.76, 17.566], [9.343, 2.79, 19.348], [4.142, 2.682, 22.794], [7.642, 2.683, 22.796], [2.882, 0.853, 14.623], [5.891, 6.631, 23.168], [2.41, 9.315, 17.921], [5.772, 2.733, 18.693], [6.701, 10.007, 15.313], [9.452, 5.47, 19.523], [9.429, 9.521, 17.801], [0.638, 9.406, 21.412], [9.394, 3.827, 23.218], [4.141, 9.405, 21.409], [2.625, 2.66, 18.901], [7.928, 2.871, 17.211], [4.146, 6.683, 21.21], [7.707, 5.332, 17.642], [2.37, 10.705, 19.537], [7.636, 9.404, 21.41], [9.386, 10.518, 21.695], [7.64, 6.685, 21.21], [9.387, 1.383, 23.168], [0.636, 5.541, 17.451], [0.613, 6.838, 19.12], [5.889, 10.521, 21.698], [7.646, 4.155, 21.402], [2.391, 3.824, 23.211], [0.643, 1.592, 19.107], [5.942, 10.814, 19.622], [6.107, 4.118, 17.0], [2.688, 3.415, 15.862], [0.642, 6.686, 21.208], [5.894, 5.271, 21.687], [5.89, 1.386, 23.174], [0.638, 7.928, 22.798], [9.276, 7.987, 19.147], [4.14, 7.929, 22.798], [2.392, 7.919, 19.414], [9.386, 9.073, 23.222], [5.855, 5.889, 19.584], [9.402, 4.155, 17.87], [6.848, 8.133, 17.826], [7.627, 6.767, 19.028], [0.64, 2.682, 22.792], [2.389, 6.629, 23.164], [4.144, 4.153, 21.4], [2.39, 1.382, 23.165], [0.638, 1.434, 21.209], [10.413, 4.021, 15.003], [7.593, 1.604, 19.03], [7.636, 7.929, 22.799], [0.556, 2.943, 17.534], [2.305, 4.175, 17.625], [2.389, 10.516, 21.693], [5.576, 9.35, 16.821], [4.021, 6.579, 19.022], [2.381, 9.108, 13.276], [9.441, 10.782, 19.556], [2.331, 5.419, 19.475], [4.14, 10.666, 17.515], [4.147, 1.434, 21.211], [2.389, 9.072, 23.221], [4.279, 1.421, 19.107], [0.613, 10.795, 17.56], [7.637, 1.435, 21.212], [0.642, 4.154, 21.398], [5.887, 9.076, 23.227], [2.393, 5.268, 21.687], [9.39, 6.631, 23.166], [5.892, 3.829, 23.213], [5.755, 2.588, 15.754], [0.677, 8.208, 17.668], [7.39, 1.349, 15.837], [6.123, 5.3, 15.377], [4.101, 8.042, 17.608], [7.41, 5.21, 13.064], [10.8, 7.168, 15.405], [10.516, 4.399, 12.942], [8.28, 0.179, 10.408], [8.504, 6.579, 15.115], [8.022, 8.633, 14.741], [4.206, 5.024, 17.632], [8.329, 2.13, 10.734], [9.47, 8.969, 15.908], [0.819, 1.834, 15.396], [4.144, 2.953, 14.17], [5.719, 9.404, 13.584], [4.399, 9.138, 15.022]]}, "run_times": ["melt and quench of 2 cells with the learned potential PET-MAD, 64 runs (162 atoms): 2,331 to 4,431 s each on 4 vCPUs (AMD EPYC, Intel Xeon).", "r²SCAN relaxation, 128 runs (162 atoms): 132 to 919 s each on 16 vCPUs (AMD EPYC, Intel Xeon).", "HSE06 single point, 4 runs (162 atoms): 407 to 680 s each on 16 vCPUs (AMD EPYC, Intel Xeon)."]}